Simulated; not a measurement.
{"formula": "Cs2TeBr6", "space_group": "Fm-3m", "property": "an insulator's optical gap, which is its quasiparticle gap less the exciton's binding", "method": {"name": "G₀W₀ with the Bethe–Salpeter equation, starting from the crystal as relaxed in r²SCAN+rVV10", "program": "dft", "as_run": ["Optical gap by G₀W₀ and the Bethe–Salpeter equation, in the DFT code, from r²SCAN's states on its structure from r²SCAN+rVV10. Spin–orbit coupling, phonons and the ions' screening are left out."], "by_quantity": ["optical gap: G₀W₀ and the Bethe–Salpeter equation, for the lowest exciton, which may be dark or indirect; estimated for the indirect exciton, with the direct one at 3.27 eV"], "in_general": "The lowest singlet exciton's binding energy is taken off G₀W₀'s gap from r²SCAN, which copper can make 1 eV too low. Spin–orbit coupling, phonons and the ions' screening are left out. The result missed 45 measured optical gaps above 3 eV by 0.4 eV on average, against HSE06's 0.8. It was 0.3 eV too high in d⁰ and f⁰ oxides under 5 eV, probably partly because our basis is incomplete, and averaged 0.3 too low above 5 eV. The DFT code calculates the quasiparticle levels and solves the equation. Our own scripts extrapolate both in k-points and basis, subtract the binding from the gap, and use the Wannier–Mott formula for an exciton that is too wide.", "caveats": ["No parameter was fitted to measurement, but r²SCAN is G₀W₀'s usual start here because it came nearest to measured gaps in tests, which may have included this crystal."]}, "notes": ["Optical gap by G₀W₀ and the Bethe–Salpeter equation, in the DFT code, from r²SCAN's states on its structure from r²SCAN+rVV10. Spin–orbit coupling, phonons and the ions' screening are left out."], "values": {"optical_gap_by_G₀W₀_and_the_Bethe–Salpeter_equation_in_eV": "2.95 (estimated for the indirect exciton, with the direct one at 3.27 eV)", "energy_of_the_lowest_direct_exciton_by_G₀W₀_and_the_Bethe–Salpeter_equation_in_eV": 3.27, "excess_of_the_least_direct_gap_over_the_band_gap_by_G₀W₀_before_the_exciton_in_eV": 0.32, "binding_energy_of_the_exciton_that_the_optical_gap_counts_in_eV": 0.42, "band_gap_by_G₀W₀_before_the_exciton_in_eV": 3.37, "is_found_to_have_a_dark_or_weak_lowest_exciton_with_no_bright_line_within_0.4_eV_(counted_as_no_if_its_brightness_isn't_calculated)": false}, "structure": {"cell": {"a": 10.866}, "sites": [["Cs", "8c", 0.25, 0.25, 0.25], ["Te", "4a", 0, 0, 0], ["Br", "24e", 0.2499, 0, 0]], "relaxed_in": "r²SCAN+rVV10", "starting_structure": "a measured one from the Crystallography Open Database"}, "notes_on_the_results": {"notes": ["Band gap by G₀W₀: 3.37 eV, indirect, from W to L. The least direct gap is 3.69 eV, at L.", "On r²SCAN's bands, all moved by one shift, the equation binds the lowest singlet exciton by 0.46 eV below the least direct gap, with an electronic permittivity of 3.58 in the random-phase approximation, after numerical corrections to the 0.47 and 0.44 eV that meshes of 64 and 128 k-points give. On G₀W₀'s own levels, by a run on a coarse mesh, that becomes 0.42 eV.", "The lowest singlet (3 states alike) is bright.", "Optical gap: 2.95 eV, with a numerical error of about 0.07 eV. That is an estimate of the indirect exciton's energy. Only the direct exciton is calculated, which lies at 3.27 eV, and the indirect one is taken to be bound as strongly. A compact exciton gains less from an indirect gap, so the real edge may lie somewhat higher. Light makes an indirect exciton only with a phonon, so absorption begins weakly.", "Spin–orbit coupling narrows r²SCAN's gap by 0.09 eV, which isn't included."], "on_the_method": {"caveats": ["Optical gap: 2.95 eV, with a numerical error of about 0.07 eV. That is an estimate of the indirect exciton's energy."], "uncertainty_of_the_calculation": {"optical gap": "0.07 eV"}}}, "run_times": {"this_calculation": ["G₀W₀@r²SCAN quasiparticle energies with their ground state, 5 runs (9 atoms): from 38 s (1 k-point, 766 bands, 100 eV screening cutoff) to 4.0 min (2×2×2 k-mesh, 766 bands, 100 eV screening cutoff) on 4 vCPUs (Intel Xeon), summing to 12 min.", "G₀W₀@r²SCAN quasiparticle energies with their ground state (9 atoms, 1 k-point, 3,122 bands, 260 eV screening cutoff): 2.4 min on 16 vCPUs (AMD EPYC).", "r²SCAN+rVV10 single point with band energies (9 atoms, 3×3×3 k-mesh, bands at 1 k-point): 8 s on 4 vCPUs (Intel Xeon).", "r²SCAN single point, 2 runs (9 atoms): 4 s (3×3×3 k-mesh) and 6 s (5×5×5 k-mesh) on 4 vCPUs (Intel Xeon).", "r²SCAN single point with band energies, 5 runs (9 atoms): from 5 s (5×5×5 k-mesh, bands at 1 k-point) to 29 s (5×5×5 k-mesh, bands at 53 k-points) on 4 vCPUs (Intel Xeon), summing to 56 s.", "r²SCAN DFPT permittivity and Born charges with their ground state (9 atoms, 4×4×4 k-mesh, 4×4×4 k-mesh for the field's response in a reduced basis, 8×8×8 k-mesh for the sum of the electric susceptibility): 63 s on 16 vCPUs (Intel Xeon).", "BSE@r²SCAN singlet and triplet excitons with their ground state and RPA screening, 5 runs (9 atoms): from 9 s (32 k-points, 15 valence and 3 conduction bands, 258 empty bands in the screening, 50 eV screening cutoff) to 42 s (32 k-points, 24 valence and 20 conduction bands, 841 empty bands in the screening, 110 eV screening cutoff) on 16 vCPUs, summing to 2.4 min.", "BSE@G₀W₀@r²SCAN singlet exciton with its quasiparticle energies and ground state (9 atoms, 4×4×4 k-mesh, 15 valence and 3 conduction bands, 728 empty bands in the screening, 100 eV screening cutoff): 3.6 min on 16 vCPUs (AMD EPYC).", "r²SCAN+SOC single point with band energies (9 atoms, 3×3×3 k-mesh, with a search for the band edges over many further k-points): 64 s on 16 vCPUs (Intel Xeon).", "Together these used 3.6 vCPU-hours."]}}